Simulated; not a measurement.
{"film": "Co", "face": "Co(0001)", "precursor": "Co(acac)3", "co_reactants": ["Si2H6"], "abbreviations": {"Hacac": "acetylacetone (enol), C5H8O2", "acac": "acetylacetonate, C5H7O2"}, "about": "A calculated cycle of thermal atomic layer deposition (ALD), in growth on one face of the film itself, so it says nothing of nucleation on another material. Its values are calculated, and use a measurement only where they say so. The precursor and the process may never have been tried, and volatility wasn't calculated. * marks an adsorbed species, (g) a gas and (s) a solid. Formulas show which atoms are joined, and no multiple bonds.", "caveat": "In rev-vdW-DF2's tests of this slab with Cl, CO and an adatom, a finer k-mesh than the energies' moved an energy of adsorption by up to 0.02 eV (1.2%), a wider cell (where the site was the same) by 0.01 eV (0.7%), and more held layers by 0.02 eV (0.9%), where the percentages are of those energies' mean size. r²SCAN+rVV10 makes the clean slab a stronger magnet than rev-vdW-DF2 does (1.80 μB an atom against 1.67), and can stand apart on it: counted from CH₄ and H₂, it puts a C atom 0.67 eV higher, against at most 0.13 on the pure metals without spin.", "series": ["Thermal ALD on Co(0001) with Si2H6, in which the metal's precursor changes", "Thermal ALD on Co(0001) from Co(acac)3, in which the co-reactant changes", "Thermal ALD from Co(acac)3 and Si2H6, in which the film or its face changes"], "conditions": "Co(acac)3 at 10 Pa for 2 s, then Si2H6 at 100 Pa for 10 s, each followed by 5 s in vacuum.", "method": {"slab": "The slab was cut from the crystal at rev-vdW-DF2's lattice (a = 2.478, c = 4.003 Å), and is 6.0 Å thick, with its lowest 50% of atoms held. It's a magnet in rev-vdW-DF2, with up to 1.7 μB on an atom, and the learned potentials that proposed its structures take no spin.", "dft": "Plane-wave PAW DFT in our DFT code. Each adsorbed fragment and each step was calculated alone on a slab about 11 to 14 Å wide. Learned potentials proposed poses and paths, and rev-vdW-DF2 gave the structures and the adsorbates' harmonic vibrations. r²SCAN+rVV10, optB88-vdW and RPBE are single points on those. optB88-vdW is close kin to rev-vdW-DF2, so their agreement shows little. RPBE has no dispersion, and can leave a molecule unbound on those structures, which acts as a false barrier to its landing, so its kinetics means little for bulky precursors.", "network": "The steps were listed by rule: the loss of each ligand, the scissions of small fragments, chosen transfers of H and of ligands, and the ways to volatile products. A step outside that list may be faster. A metal complex or silane that any of our cycles doses is taken only in the pose in which it lands, even where a step makes it on the face. Some have a form that is lower by 0.2 to about 2 eV, so such a step can be far too slow. A larger ligand breaks down only by the one or two routes that a rough search with the learned potential PET-MAD found easiest, and takes H in one order. That choice matters: for one Ru precursor, adding other cycles' carbon fragments cut the growth 7 to 600 times, and the precursor's own deposition thousands of times.", "rates": "Harmonic transition-state theory, on the adsorbates' own modes less a saddle's lowest, with those under 50 cm⁻¹ raised to that, and ideal gases with their full entropy. There's no tunnelling, and equivalent paths count once. Diffusion and a molecule's landing in its adsorbed state are assumed to have no barrier. An atom joins or leaves a solid, with no barrier, as a bare adatom. On a flat face a lone one usually lies well above the solid, so the last ligand may leave more easily at a real step or island. A metal atom can also do so with one of the face's O, as at a kink, and in a further run with one halogen. Either can give etching, which may or may not be real. Where DFT's layers of a compound film's own elements, or of Al or Zn, gather into islands, atoms also pass straight between those and the solids, which can speed etching as well as growth, though a step's values are a lone adatom's. Other atoms first have to leave theirs.", "simulation": "Our own mean-field rate equations, with 15 sites a nm² and nothing fitted to measurements, ran from the clean face for up to 100 cycles. Residues can go on building up for thousands, so even a growth that isn't marked as still changing may later fall, or stop. By-products never return, one with a metal, Si or B but no C or H leaves no faster than its vapour pressure in that functional allows (where it isn't also a reactant, and the calculated solids and 100 Pa of O2 can make it up; RPBE's is often many powers of ten above the others', and can give false etching), and the face keeps its structure. In a cycle, residues stay on top and block the face, and a solid that their chemical potentials favour is only noted. The precursor was also run by itself, on the steps that all its cycles on this face share, and once more with its metal's carbides, nitrides, oxides and phosphides free to grow and one atomic layer of the film within reach. Any carbon of its own can also become graphite, with no barrier, in a third such run, and in no other. In those three its own O, and its N except on a nitride, are crowded as its other fragments are. No other solid has a surface of its own, so the model can miss the growth of an oxide that ends a real window. The cycles ended sooner only where they repeated exactly, or were very slow to integrate. Any others are marked as still changing if their deposit varied by over 5% plus 0.005 atoms a nm² in the last 30, unless they swing. A swing's mean can depend on the time steps. Si or B that nothing takes up stays adsorbed, so its dose limits itself by assumption. Bare foreign adatoms that are under 1e-20 a site name no solid, unless the face also holds islands of them, or bare carbon chains.", "crowding": "A fragment's binding weakens as in DFT's layers of it, or of one with the same two or more atoms other than H, and steeply beyond the densest, which a small cell can make too sharp for a large ligand. Any other, and NH3, is raised by the layer's spreading pressure times its van der Waals footprint, and if it's volatile by at most its binding. Any attraction in DFT's layers is left out, unless single atoms gather into islands. A gas with a calculated vapour pressure counts as volatile above 1e-4 Pa, a sharp switch that can itself start or stop the growth. Only this cycle's own layers lend their curves, so another cycle on this face may crowd the same fragment differently. A molecule that may lie on top of the layer takes almost no room, so one that evaporates slowly can pile up past a layer. A metal complex's saddle is raised as its reactants are, and any other by the mean of its two sides. There are no hydrogen bonds between unlike species, so NH3 and H2O are hindered too much. In 5678 of our rev-vdW-DF2 calculations of a fragment or a saddle in a layer of another, made after this rule was chosen, the mean rise was 0.52 eV, and 0.80 eV by this rule, whose mean error was 0.50 eV (77% of the rises' mean size). 40% of those layers were of O, CO, Cl or F, and 75% on pure metals. A full layer can jam, since a step's products need their whole size in it, which can give a false lack of growth. Growth can be very sensitive to those sizes: making one residue 7% smaller cut one cycle's a hundredfold, and giving fragments that differ only in H their own sizes, in place of one, moved some onsets by over 200 K, in several functionals alike. The model also assumes that H crowds only H, that bare metal atoms crowd only each other, that a co-reactant's own O, N, halogen, Si, B, Al or Zn species crowd only each other (but for O beside a halide or oxide precursor), and that all the rest crowd each other. In DFT's layers those groups do crowd each other. The assumption stands in for a real layer's defects and for reactions on top of it, so the groups' amounts can add up to more than a real face holds. One further run has a single group. Where a layer was calculated in two cells, and its lone fragment binds more strongly in the wider one than in the narrower, that gain is left out, as is any smaller repulsion."}, "checks_against_measurements": ["This model missed our pass mark against published processes (70% of each outcome right, and temperatures within 50 K, better than guessing their median and 75% in order). So did an earlier version, whose cases guided its changes. It ran at its own doses, on flat faces, and is fitted to no case, but wasn't built blind to any. Growth counted, self-limited or not, at any temperature that the paper tried, unless one foreign solid stayed favoured. The figures are rev-vdW-DF2's. Its new cases are too few for a pass. Of 6 processes that grew the metal, it grew it in 3, but all of those are just old cases with one more dose. In 6 that grew an oxide or a nitride, it grew no metal, but nothing else either. For 7 precursors, its temperatures of decomposition were a mean 219 K from the published ones (42% of the absolute temperature; +162 K with its sign), or 120 K (23%; +40 K) if their carbon can become graphite, against 85 K for guessing their median. Many of the published ones are only upper bounds, and one is disputed. On the old cases, which are no test of the changes, it grew the metal in 19 of the 24 that did (RPBE in 4, and rev-vdW-DF2 in 2 if every adsorbate crowds every other), and wrongly in 3 of the 11 that didn't. It was off by 78 K (16%; +58 K) in 18 lowest reported temperatures of growth, against 47 K for guessing, and by 267 K (50%; +255 K) in 8 of decomposition, or 126 K (24%; +37 K) with graphite, against 86 K. Temperatures outside 50 to 650 °C count as those ends, and without graphite 9 of the 15 precursors didn't decompose below 650 °C. Most of the processes that grew the metal burn the ligands of Ru, Rh or Ir, and none confirms the model's growth from a chloride, or of a silicide or an aluminide.", "The model also missed our pass mark on published processes for Co, Cu, Ni, Pt, W and four nitrides, with no silicide or aluminide among them. They were listed beforehand, but the model was then changed after runs on closely related cycles, and a few weren't calculated. In rev-vdW-DF2 it grew the metal in 13 of 15 that did (7 if every adsorbate crowds every other, and 4 in RPBE), though two of those were only a Cu precursor's own decomposition. The count stayed at 13 until more of nitrogen's steps were added, which made it 14, but that came after these results had been seen, so the gain is no test. It grew the metal in just 2 of 12 more that had been set aside as poorer tests. It grew a conducting nitride in 2 of 10 that did, and only from 450 °C. Of 28 that gave an oxide, another nitride or nothing, it wrongly grew the conductor in 11 (4 with that crowding), and nothing in 14. With O₂ or O₃ as the only co-reactant, all 12 processes of Co, Cu, Ni and W really gave oxides, but it gave the metal in 7. It was off by a mean 122 K (23% of the absolute temperature; +89 K with its sign) in 11 lowest reported temperatures of growth, most of all on the nitrides, against 79 K for guessing their median. In 11 temperatures of decomposition, many only bounds and none on Cu or Ni, it was off by 264 K (51%; +264 K), or 135 K (26%; +84 K) with graphite, against 66 K. Those figures count as 650 °C the 2 that didn't grow below that, and the 7 that didn't decompose (1 with graphite).", "Against the tabulated enthalpies of 26 whole reactions of 12 precursors (halides, carbonyls and RuO₄), for each molecule of precursor, the mean absolute error was 1.57 eV (47% of the mean size) in rev-vdW-DF2, 1.59 (47%) in r²SCAN+rVV10, 1.94 (57%) in optB88-vdW and 1.76 (52%) in RPBE. Every one was too far uphill in every method, so the methods' spread doesn't show this error. VASP repeated three of them in all but RPBE, and was a further 0.05 to 0.36 eV uphill (2% to 13% of the error). In rev-vdW-DF2, 93 differences between them of over 0.3 eV (5.1 on average) were 15% off, and 95% had the right sign. So rev-vdW-DF2 missed our pass mark (0.5 eV and 15%). For 3 that burn two precursors' ligands, the mean absolute error was 5.53 eV (8.9% of the mean size) in rev-vdW-DF2, 4.46 (7.1%) in r²SCAN+rVV10, 5.67 (9.1%) in optB88-vdW and 4.88 (7.8%) in RPBE. So rev-vdW-DF2 missed our pass mark (the same).", "Against 15 barriers of small molecules on Ru, Rh, Ir and NiAl, derived from measurements (three are those of functionals that match molecular beams, one of them RPBE), the mean absolute error was 0.41 eV (46% of the mean size) in rev-vdW-DF2, 0.50 (55%) in r²SCAN+rVV10, 0.35 (39%) in optB88-vdW and 0.16 (18%) in RPBE. On average rev-vdW-DF2 put the 7 from the gas 0.56 eV (77%) too low, the 5 splittings on the surface 0.29 eV (31%) too low and the 3 recombinations 0.28 eV (22%) too high. In rev-vdW-DF2, 29 differences between them of over 0.2 eV (0.87 on average) were 58% off, and 86% had the right sign. So rev-vdW-DF2 missed our pass mark (0.2 eV and 25%, with differences under 50% off and 85% right in sign). RPBE met it. Trends between faces are barely tested. No measured case had a halogen, a precursor or a large ligand, or was on Mo or a silicide.", "Against 9 binding energies of H, O and small molecules on Ru, Rh and Ir, derived from measurements, the mean absolute error was 0.33 eV (29% of the mean size) in rev-vdW-DF2, 0.49 (43%) in r²SCAN+rVV10, 0.33 (29%) in optB88-vdW and 0.29 (25%) in RPBE. In rev-vdW-DF2, all of them were too strong. RPBE's error is mostly that of NH₃ and two alkanes, which it binds too weakly or not at all. In rev-vdW-DF2, 7 differences between them of over 0.2 eV (0.61 on average) were 25% off, and 100% had the right sign. So rev-vdW-DF2 missed our pass mark (0.2 eV and 25%, with differences under 50% off and 85% right in sign). Trends between faces are barely tested. No measured case had a halogen, a precursor or a large ligand, or was on Mo or a compound."], "this_network": {"fragments": 71, "steps": {"with a saddle": 83, "with no saddle on their lowest proposed path": 5, "with an estimated top": 8, "dropped, since a fragment of theirs falls apart by itself": 5}, "layers": 14}, "how_steps_are_given": "Each functional's list is the reaction energy and the barrier (electronic, in eV), and log10 of the rate constant per second at 200, 300 and 400 °C. All are for the bare face, and count from reactants that lie apart, so crowding changes them. A rate is the constant times each reactant's coverage, and a landing's is for one site at its dose's pressure. The bonds and the prefactor are rev-vdW-DF2's, and the prefactor goes with the electronic barrier at 300 °C. The lists of fastest steps rank only scissions, chosen transfers and desorption, and not additions or most other reverse steps, which may be faster.", "cycle": {"simulation": "rev-vdW-DF2's at 400 °C", "outcome": "no growth of Co, with solid SiC favoured", "route": "A closed route for one unit of film, which doesn't run at any useful rate. It's pieced together from the commonest steps in any of that simulation's cycles, with a preference for taking up a co-reactant and for ordinary by-products.", "net": {"reaction": "Co(acac)3(g) + 3/4 Si2H6(g) → Co(s) + 3/2 SiH3OC(CH3)(CHC(CH3)(O))(g) + 9/8 CH3CCH(g) + 33/16 CHCOH(g) + 15/16 H2O(g)", "electronic energy, and free energy at 200, 300 and 400 °C with each gas at 1 bar, in eV": {"rev-vdW-DF2": [8.45, 4.68, 3.96, 3.26], "r²SCAN+rVV10": [9.29, 5.52, 4.81, 4.1], "optB88-vdW": [8.65, 4.88, 4.17, 3.46], "RPBE": [7.3, 3.52, 2.81, 2.1]}, "agreement": "The functionals agree on the sign at 300 °C, where they differ by up to 2.00 eV, or 51% of its mean size.", "by_other_methods": {"about": "Enthalpy at 298 K, partly from measurement. The gases and the solid's free atoms are in each method, in Gaussians, with rev-vdW-DF2's vibrations. The atoms condense by their elements' measured enthalpies of sublimation (CRC Handbook, 2000), and a compound forms from its elements in rev-vdW-DF2. It has no spin–orbit coupling, whose lowering of a heavy atom would put deposition further downhill. No rate or simulation uses it. Against the tabulated enthalpies of 12 reductions of gaseous halides and oxides by H₂, the mean absolute error was 0.46 eV (20% of the mean size) in ωB97M-V, 0.55 (23%) in ωB97M(2) and 0.35 (15%) in CCSD(T). So ωB97M-V missed our pass mark (0.5 eV and 15%). On the 26 reactions by which the slabs' methods were checked, the mean absolute error was 0.72 eV (21% of the mean size) in ωB97M-V, 0.85 (25%) in ωB97M(2) and 0.32 (9.4%) in CCSD(T). On the 3 that burn ligands, the mean absolute error was 1.68 eV (2.7% of the mean size) in ωB97M-V, 1.68 (2.7%) in ωB97M(2) and 0.32 (2.1%) in CCSD(T) (on the 1 that gave a value). No scored case had Rh or Ir. The double hybrid ωB97M(2) can break down on Ni and Co complexes: it gives 4.0 eV for Ni(CO)4 → Ni + 4 CO, over twice CCSD(T)'s 1.9. No scored case had Co.", "enthalpy_at_25_°C_eV": {"ωB97M-V": 7.1, "ωB97M(2)": 8.11}}}, "doses": [{"dose": "Co(acac)3", "sum": "Co(acac)3(g) + 3/2 Si* → Co(s) + 3/2 SiH3OC(CH3)(CHC(CH3)(O))(g) + 33/16 CHCOH(g) + 15/16 H2O(g) + 27/8 C*", "steps": [{"step": "Co(acac)3(g) → Co(acac)3*", "rev-vdW-DF2": [-2.61, 0.0, 3.6, 3.6, 3.6], "r²SCAN+rVV10": [-3.41, 0.0, 3.6, 3.6, 3.6], "optB88-vdW": [-2.55, 0.0, 3.6, 3.6, 3.6], "RPBE": [1.96, 1.96, -24.6, -21.2, -18.7]}, {"step": "Co(acac)3* → Co(acac)2* + acac*", "note": "Its lowest proposed path only rose, with no saddle, so the barrier is a lower bound for that path.", "rev-vdW-DF2": [-0.54, 0.28, 9.9, 10.4, 10.7], "r²SCAN+rVV10": [-0.17, 0.4, 8.6, 9.3, 9.8], "optB88-vdW": [-0.4, 0.27, 10.0, 10.5, 10.8], "RPBE": [-0.06, 0.15, 11.2, 11.5, 11.7], "log10_prefactor": 12.8}, {"step": "Co(acac)2* → Co(CH3C(O)CHC(CH2)O)(acac)* + H*", "rev-vdW-DF2": [-0.37, 0.32, 10.5, 10.9, 11.2], "r²SCAN+rVV10": [-0.37, 0.38, 9.9, 10.4, 10.7], "optB88-vdW": [-0.29, 0.43, 9.4, 10.0, 10.4], "RPBE": [-0.11, 0.6, 7.6, 8.5, 9.1], "bonds_at_the_saddle": "C–H 1.46 Å", "log10_prefactor": 13.7}, {"step": "Co(CH3C(O)CHC(CH2)O)(acac)* → Co(acac)* + CH3C(O)CHC(CH2)O*", "note": "Its lowest proposed path only rose, with no saddle, so the barrier is a lower bound for that path.", "rev-vdW-DF2": [0.42, 0.75, 6.0, 7.2, 8.1], "r²SCAN+rVV10": [0.27, 0.29, 10.9, 11.3, 11.6], "optB88-vdW": [0.57, 0.84, 5.0, 6.5, 7.5], "RPBE": [0.26, 0.73, 6.1, 7.4, 8.2], "log10_prefactor": 13.8}, {"step": "Co(acac)* → Co* + acac*", "times": "1/2", "rev-vdW-DF2": [0.09, 0.54, 6.2, 7.2, 8.0], "r²SCAN+rVV10": [-0.03, 0.57, 5.8, 6.9, 7.7], "optB88-vdW": [0.08, 0.52, 6.4, 7.4, 8.1], "RPBE": [0.09, 0.63, 5.3, 6.5, 7.3], "bonds_at_the_saddle": "Co–O 2.71 Å", "log10_prefactor": 12.0}, {"step": "Co(acac)* → Co(CH3C(O)CHC(CH2)O)* + H*", "times": "1/2", "rev-vdW-DF2": [-0.4, 0.44, 9.1, 9.8, 10.3], "r²SCAN+rVV10": [-0.47, 0.38, 9.8, 10.4, 10.8], "optB88-vdW": [-0.26, 0.45, 9.0, 9.7, 10.2], "RPBE": [-0.11, 0.32, 10.4, 10.9, 11.2], "bonds_at_the_saddle": "C–H 1.44 Å", "log10_prefactor": 13.7}, {"step": "Co(CH3C(O)CHC(CH2)O)* → Co* + CH3C(O)CHC(CH2)O*", "times": "1/2", "rev-vdW-DF2": [0.38, 0.68, 4.9, 6.2, 7.1], "r²SCAN+rVV10": [0.38, 0.38, 8.3, 9.0, 9.5], "optB88-vdW": [0.34, 0.62, 5.5, 6.7, 7.5], "RPBE": [0.35, 0.68, 4.8, 6.1, 7.0], "bonds_at_the_saddle": "Co–O 2.65 Å", "log10_prefactor": 12.1}, {"step": "CH3C(O)CHC(CH2)O* → CH2C(O)CHC(CH2)O* + H*", "times": "3/2", "rev-vdW-DF2": [-0.13, 0.78, 6.0, 7.2, 8.1], "r²SCAN+rVV10": [-0.29, 0.96, 4.1, 5.7, 6.8], "optB88-vdW": [-0.01, 0.84, 5.4, 6.7, 7.7], "RPBE": [0.14, 0.9, 4.7, 6.2, 7.2], "bonds_at_the_saddle": "C–H 1.51 Å", "log10_prefactor": 14.1}, {"step": "CH2C(O)CHC(CH2)O* → CH2C(O)CHC(CH)O* + H*", "times": "3/2", "rev-vdW-DF2": [0.21, 0.79, 6.2, 7.5, 8.4], "r²SCAN+rVV10": [0.13, 0.98, 4.2, 5.8, 7.0], "optB88-vdW": [0.27, 0.86, 5.5, 6.9, 7.8], "RPBE": [0.32, 0.91, 4.9, 6.4, 7.5], "bonds_at_the_saddle": "C–H 1.76 Å", "log10_prefactor": 14.5}, {"step": "CH2C(O)CHC(CH)O* → CH2C(O)CHC(C)O* + H*", "times": "3/2", "rev-vdW-DF2": [0.07, 0.61, 7.7, 8.7, 9.4], "r²SCAN+rVV10": [0.25, 0.79, 5.8, 7.1, 8.0], "optB88-vdW": [0.12, 0.66, 7.1, 8.2, 9.0], "RPBE": [0.15, 0.7, 6.7, 7.8, 8.7], "bonds_at_the_saddle": "C–H 1.65 Å", "log10_prefactor": 14.0}, {"step": "CH2C(O)CHC(C)O* → CC(O)CHCO* + CH2*", "times": "9/16", "rev-vdW-DF2": [0.73, 0.98, 3.9, 5.6, 6.8], "r²SCAN+rVV10": [1.36, 1.36, -0.2, 2.2, 3.9], "optB88-vdW": [0.77, 1.02, 3.5, 5.2, 6.5], "RPBE": [0.57, 1.0, 3.7, 5.4, 6.6], "bonds_at_the_saddle": "C–C 2.04 Å", "log10_prefactor": 14.2}, {"step": "CH2C(O)CHC(C)O* → CH2C(O)CHCC* + O*", "times": "15/16", "rev-vdW-DF2": [-0.54, 0.99, 3.2, 5.0, 6.3], "r²SCAN+rVV10": [-0.34, 0.92, 4.0, 5.7, 6.8], "optB88-vdW": [-0.6, 0.98, 3.4, 5.2, 6.4], "RPBE": [-0.66, 1.08, 2.3, 4.3, 5.6], "bonds_at_the_saddle": "C–O 1.89 Å", "log10_prefactor": 13.8}, {"step": "CH2C(O)CHCC* → CCCHCO* + CH2*", "times": "15/16", "rev-vdW-DF2": [0.35, 0.65, 7.2, 8.3, 9.0], "r²SCAN+rVV10": [0.61, 0.66, 7.1, 8.2, 9.0], "optB88-vdW": [0.42, 0.73, 6.3, 7.5, 8.4], "RPBE": [0.44, 0.76, 6.0, 7.3, 8.2], "bonds_at_the_saddle": "C–C 1.97 Å", "log10_prefactor": 14.0}, {"step": "CC(O)CHCO* → OCCHCO* + C*", "times": "9/16", "rev-vdW-DF2": [-0.1, 0.62, 6.8, 7.9, 8.6], "r²SCAN+rVV10": [0.21, 0.81, 4.8, 6.2, 7.2], "optB88-vdW": [-0.12, 0.62, 6.8, 7.9, 8.6], "RPBE": [0.04, 0.74, 5.5, 6.8, 7.7], "bonds_at_the_saddle": "C–C 1.92 Å", "log10_prefactor": 13.3}, {"step": "CCCHCO* → CHCC* + CO*", "times": "15/16", "rev-vdW-DF2": [-0.33, 0.53, 8.2, 9.2, 9.9], "r²SCAN+rVV10": [-0.25, 0.49, 8.7, 9.6, 10.2], "optB88-vdW": [-0.3, 0.53, 8.2, 9.2, 9.9], "RPBE": [-0.38, 0.32, 10.5, 11.0, 11.4], "bonds_at_the_saddle": "C–C 1.68 Å", "log10_prefactor": 13.9}, {"step": "OCCHCO* → CHCO* + CO*", "times": "9/16", "rev-vdW-DF2": [-0.78, 0.45, 9.2, 10.0, 10.6], "r²SCAN+rVV10": [-0.72, 8.6, 9.5, 10.1], "optB88-vdW": [-0.73, 0.47, 8.9, 9.8, 10.4], "RPBE": [-0.91, 0.27, 11.1, 11.5, 11.9], "bonds_at_the_saddle": "C–C 1.73 Å", "log10_prefactor": 13.9}, {"step": "CHCC* → C2* + CH*", "times": "15/16", "rev-vdW-DF2": [0.15, 1.06, 1.6, 3.6, 4.9], "r²SCAN+rVV10": [0.31, 1.14, 0.8, 2.8, 4.3], "optB88-vdW": [0.1, 1.03, 1.9, 3.8, 5.1], "RPBE": [0.17, 1.09, 1.3, 3.3, 4.7], "bonds_at_the_saddle": "C–C 2.19 Å", "log10_prefactor": 12.9}, {"step": "C2* → 2 C*", "times": "15/16", "rev-vdW-DF2": [0.29, 1.45, -2.0, 0.7, 2.5], "r²SCAN+rVV10": [1.29, 2.15, -9.4, -5.5, -2.7], "optB88-vdW": [0.31, 1.49, -2.4, 0.3, 2.2], "RPBE": [0.58, 1.64, -4.0, -1.0, 1.1], "bonds_at_the_saddle": "C–C 1.90 Å", "log10_prefactor": 13.4}, {"step": "CH2* → CH* + H*", "times": "3/2", "rev-vdW-DF2": [-0.38, 0.19, 11.6, 11.9, 12.1], "r²SCAN+rVV10": [-0.24, 0.37, 9.7, 10.3, 10.7], "optB88-vdW": [-0.37, 0.22, 11.3, 11.6, 11.8], "RPBE": [-0.31, 0.25, 11.0, 11.4, 11.6], "bonds_at_the_saddle": "C–H 1.58 Å", "log10_prefactor": 13.5}, {"step": "CO* + CH* → CHCO*", "times": "3/2", "rev-vdW-DF2": [0.47, 0.91, 2.8, 4.5, 5.7], "r²SCAN+rVV10": [0.01, 5.3, 6.6, 7.5], "optB88-vdW": [0.53, 0.95, 2.4, 4.1, 5.4], "RPBE": [0.88, 3.1, 4.7, 5.9], "bonds_at_the_saddle": "C–C 1.76 Å", "log10_prefactor": 12.5}, {"step": "CH* → C* + H*", "times": "15/16", "rev-vdW-DF2": [0.28, 1.03, 3.3, 5.1, 6.3], "r²SCAN+rVV10": [0.4, 1.22, 1.3, 3.4, 4.9], "optB88-vdW": [0.33, 1.09, 2.7, 4.5, 5.9], "RPBE": [0.44, 1.2, 1.6, 3.6, 5.1], "bonds_at_the_saddle": "C–H 1.66 Å", "log10_prefactor": 14.2}, {"step": "CHCO* + H* → CHCOH*", "times": "33/16", "rev-vdW-DF2": [0.28, 1.22, 0.8, 3.0, 4.5], "r²SCAN+rVV10": [0.31, 1.3, -0.1, 2.3, 3.9], "optB88-vdW": [0.27, 1.26, 0.4, 2.7, 4.3], "RPBE": [0.18, 1.23, 0.7, 2.9, 4.5], "bonds_at_the_saddle": "O–H 1.37 Å", "log10_prefactor": 13.7}, {"step": "CHCOH* → CHCOH(g)", "times": "33/16", "rev-vdW-DF2": [3.32, 3.32, -16.8, -10.8, -6.6], "r²SCAN+rVV10": [3.46, 3.46, -18.4, -12.1, -7.7], "optB88-vdW": [3.17, 3.17, -15.2, -9.5, -5.4], "RPBE": [2.35, 2.35, -6.5, -2.3, 0.7], "log10_prefactor": 18.4}, {"step": "Si* + H* → SiH*", "times": "3/2", "rev-vdW-DF2": [0.16, 6.2, 7.5, 8.4], "r²SCAN+rVV10": [0.1, 0.6, 7.0, 8.1, 8.9], "optB88-vdW": [0.11, 0.63, 6.7, 7.9, 8.7], "RPBE": [-0.01, 0.54, 7.7, 8.7, 9.4], "bonds_at_the_saddle": "Si–H 1.54 Å", "log10_prefactor": 13.4}, {"step": "SiH* + 2 H* → SiH3*, with no saddle by assumption", "times": "3/2", "note": "Many starts of SiH3* fell apart as they relaxed on the learned potential PET-MAD, so the simulation lets it split and rejoin with no saddle, beside any path that has one. DFT didn't test that.", "reaction_energy_eV": {"rev-vdW-DF2": 0.42, "r²SCAN+rVV10": 0.36, "optB88-vdW": 0.41, "RPBE": 0.39}}, {"step": "acac* + SiH3* → SiH3OC(CH3)(CHC(CH3)(O))*", "times": "3/2", "note": "Its top isn't a converged saddle, but is held where a learned potential's was. In DFT further bonds parted beyond its top.", "rev-vdW-DF2": [1.91, 2.01, -7.9, -3.9, -1.1], "r²SCAN+rVV10": [1.95, 2.17, -9.7, -5.3, -2.3], "optB88-vdW": [1.52, 1.64, -4.0, -0.6, 1.7], "RPBE": [0.91, 0.91, 4.8, 6.8, 8.2], "log10_prefactor": 13.8}, {"step": "SiH3OC(CH3)(CHC(CH3)(O))* → SiH3OC(CH3)(CHC(CH3)(O))(g)", "times": "3/2", "rev-vdW-DF2": [0.89, 0.89, 7.9, 9.5, 10.6], "r²SCAN+rVV10": [1.18, 1.18, 4.9, 7.0, 8.4], "optB88-vdW": [1.04, 1.04, 6.4, 8.2, 9.5], "RPBE": [-0.5, 0.0, 13.0, 13.1, 13.1], "log10_prefactor": 17.3}, {"step": "Co* → Co(s)", "reaction_energy_eV": {"rev-vdW-DF2": -1.03, "r²SCAN+rVV10": -0.95, "optB88-vdW": -0.98, "RPBE": -0.94}}, {"step": "H* + O* → OH*", "times": "15/8", "rev-vdW-DF2": [0.31, 1.31, 0.2, 2.6, 4.2], "r²SCAN+rVV10": [0.12, 1.26, 0.7, 3.0, 4.6], "optB88-vdW": [0.29, 1.35, -0.2, 2.3, 4.0], "RPBE": [0.24, 1.27, 0.6, 2.9, 4.6], "bonds_at_the_saddle": "O–H 1.31 Å", "log10_prefactor": 14.1}, {"step": "2 OH* → H2O* + O*", "times": "15/16", "rev-vdW-DF2": [0.37, 0.66, 7.1, 8.1, 8.9], "r²SCAN+rVV10": [0.84, 0.95, 3.9, 5.5, 6.7], "optB88-vdW": [0.37, 0.66, 7.1, 8.2, 8.9], "RPBE": [0.16, 0.56, 8.1, 9.0, 9.6], "bonds_at_the_saddle": "O–H 1.42 Å, H–O 1.09 Å", "log10_prefactor": 13.9}, {"step": "H2O* → H2O(g)", "times": "15/16", "rev-vdW-DF2": [0.44, 0.44, 10.8, 11.4, 11.8], "r²SCAN+rVV10": [0.55, 0.55, 9.6, 10.4, 11.0], "optB88-vdW": [0.45, 0.45, 10.7, 11.3, 11.7], "RPBE": [0.05, 0.05, 13.0, 13.1, 13.1], "log10_prefactor": 15.3}]}, {"dose": "Si2H6", "sum": "3/4 Si2H6(g) + 27/8 C* → 9/8 CH3CCH(g) + 3/2 Si*", "steps": [{"step": "Si2H6(g) → 2 SiH2* + 2 H*", "times": "3/4", "note": "No minimum was found for Si2H6*, whose pieces stand for it.", "rev-vdW-DF2": [-3.87, 0.0, 5.0, 5.0, 4.9], "r²SCAN+rVV10": [-3.79, 0.0, 5.0, 5.0, 4.9], "optB88-vdW": [-3.47, 0.0, 5.0, 5.0, 4.9], "RPBE": [-2.35, 0.0, 5.0, 5.0, 4.9]}, {"step": "SiH2* → SiH* + H*", "times": "3/2", "note": "Its lowest proposed path had no saddle. Any further barrier is the height of a pose on that path over the lowest one.", "rev-vdW-DF2": [-0.21, 0.48, 8.5, 9.5, 10.2], "r²SCAN+rVV10": [-0.18, 0.41, 9.2, 10.1, 10.7], "optB88-vdW": [-0.21, 0.4, 9.3, 10.2, 10.8], "RPBE": [-0.21, 0.33, 10.1, 10.8, 11.3], "log10_prefactor": 13.7}, {"step": "SiH* → Si* + H*", "times": "3/2", "rev-vdW-DF2": [-0.16, 7.9, 8.8, 9.5], "r²SCAN+rVV10": [-0.1, 0.5, 8.0, 8.9, 9.6], "optB88-vdW": [-0.11, 7.9, 8.8, 9.5], "RPBE": [0.01, 0.55, 7.5, 8.5, 9.2], "bonds_at_the_saddle": "Si–H 1.54 Å", "log10_prefactor": 13.3}, {"step": "C* + H* → CH*", "times": "9/8", "rev-vdW-DF2": [-0.28, 0.75, 5.6, 7.0, 8.0], "r²SCAN+rVV10": [-0.4, 0.82, 4.9, 6.4, 7.5], "optB88-vdW": [-0.33, 0.76, 5.5, 7.0, 8.0], "RPBE": [-0.44, 0.75, 5.6, 7.0, 8.0], "bonds_at_the_saddle": "C–H 1.66 Å", "log10_prefactor": 13.7}, {"step": "2 C* → C2*", "times": "9/8", "rev-vdW-DF2": [-0.29, 1.16, 1.1, 3.2, 4.8], "r²SCAN+rVV10": [-1.29, 0.87, 4.3, 5.9, 7.0], "optB88-vdW": [-0.31, 1.18, 0.9, 3.1, 4.6], "RPBE": [-0.58, 1.06, 2.2, 4.2, 5.5], "bonds_at_the_saddle": "C–C 1.90 Å", "log10_prefactor": 13.5}, {"step": "C2* + CH* → CHCC*", "times": "9/8", "rev-vdW-DF2": [-0.15, 0.91, 3.1, 4.8, 6.0], "r²SCAN+rVV10": [-0.31, 0.83, 3.9, 5.5, 6.6], "optB88-vdW": [-0.1, 0.93, 2.9, 4.6, 5.9], "RPBE": [-0.17, 0.92, 3.0, 4.7, 5.9], "bonds_at_the_saddle": "C–C 2.19 Å", "log10_prefactor": 12.8}, {"step": "CHCC* + H* → CH2CC*", "times": "9/8", "rev-vdW-DF2": [-0.12, 0.74, 5.3, 6.7, 7.7], "r²SCAN+rVV10": [-0.09, 0.88, 3.7, 5.4, 6.6], "optB88-vdW": [-0.21, 0.71, 5.6, 6.9, 7.9], "RPBE": [-0.33, 5.9, 7.2, 8.1], "bonds_at_the_saddle": "C–H 1.62 Å", "log10_prefactor": 13.2}, {"step": "CH2CC* + H* → CH3CC*", "times": "9/8", "rev-vdW-DF2": [-0.25, 0.47, 8.0, 8.9, 9.6], "r²SCAN+rVV10": [-0.26, 0.49, 7.8, 8.7, 9.4], "optB88-vdW": [-0.32, 0.49, 7.7, 8.7, 9.4], "RPBE": [-0.45, 0.48, 7.9, 8.8, 9.5], "bonds_at_the_saddle": "C–H 1.58 Å", "log10_prefactor": 13.1}, {"step": "CH3CC* + H* → CH3CCH*", "times": "9/8", "rev-vdW-DF2": [-0.22, 0.68, 6.5, 7.7, 8.6], "r²SCAN+rVV10": [-0.29, 0.84, 4.7, 6.3, 7.4], "optB88-vdW": [-0.24, 0.69, 6.3, 7.6, 8.5], "RPBE": [-0.27, 0.72, 6.0, 7.4, 8.3], "bonds_at_the_saddle": "C–H 1.68 Å", "log10_prefactor": 13.7}, {"step": "CH3CCH* → CH3CCH(g)", "times": "9/8", "rev-vdW-DF2": [2.81, 2.81, -12.2, -7.0, -3.5], "r²SCAN+rVV10": [2.99, 2.99, -14.1, -8.6, -4.8], "optB88-vdW": [2.65, 2.65, -10.5, -5.7, -2.3], "RPBE": [1.75, 1.75, -0.9, 2.3, 4.4], "log10_prefactor": 17.7}]}]}, "competing_reactions": {"fastest_steps_of_each_reactant_and_ligand": {"Co(acac)3*": [{"step": "Co(acac)3* → Co(CH3C(O)CHC(CH2)O)(acac)2* + H*, with no saddle by assumption", "note": "Many starts of Co(acac)3* fell apart as they relaxed on the learned potential PET-MAD, so the simulation lets it split and rejoin with no saddle, beside any path that has one. DFT didn't test that.", "reaction_energy_eV": {"rev-vdW-DF2": -0.24, "r²SCAN+rVV10": -0.44, "optB88-vdW": -0.18, "RPBE": -0.1}}, {"step": "Co(acac)3* → Co(acac)2* + acac*", "values": "as above"}, {"step": "Co(acac)3* → Co(CH3C(O)CHC(CH2)O)(acac)2* + H*", "rev-vdW-DF2": [-0.24, 0.61, 7.1, 8.0, 8.7], "r²SCAN+rVV10": [-0.44, 0.97, 3.2, 4.8, 6.0], "optB88-vdW": [-0.18, 0.68, 6.4, 7.5, 8.2], "RPBE": [-0.1, 0.85, 4.5, 5.9, 6.9], "bonds_at_the_saddle": "C–H 1.46 Å", "log10_prefactor": 13.4}, {"step": "Co(acac)3* → Co(acac)3(g)", "rev-vdW-DF2": [2.61, 2.61, -7.3, -2.3, 1.2], "r²SCAN+rVV10": [3.41, 3.41, -15.9, -9.4, -4.8], "optB88-vdW": [2.55, 2.55, -6.7, -1.8, 1.6], "RPBE": [-1.96, 0.0, 13.0, 13.1, 13.1], "log10_prefactor": 20.6}], "acac*": [{"step": "acac* → CH3C(O)CHC(CH2)O* + H*", "rev-vdW-DF2": [-0.12, 0.85, 5.8, 7.1, 8.1], "r²SCAN+rVV10": [-0.06, 0.93, 4.9, 6.4, 7.5], "optB88-vdW": [0.0, 0.94, 4.8, 6.3, 7.4], "RPBE": [0.15, 1.02, 3.9, 5.6, 6.8], "bonds_at_the_saddle": "C–H 1.54 Å", "log10_prefactor": 14.6}]}, "the_precursor_alone": {"about": "One dose and purge of the precursor on the clean face at 400 °C, in rev-vdW-DF2's simulation.", "gases_given_off_less_taken_up_per_nm2": {"H2(g)": 14, "CO(g)": 7.7, "Co(acac)3(g)": -1.3, "CO2(g)": 0.089}, "left_on_each_nm2": {"C*": 12, "C2*": 0.11}, "one_of_its_routes": "Co(acac)3(g) → Co(s) + 6 CO(g) + 21/2 H2(g) + 9 C*", "steps": [{"step": "Co(acac)3(g) → Co(acac)3*", "values": "as above"}, {"step": "Co(acac)3* → Co(acac)2* + acac*", "values": "as above"}, {"step": "Co(acac)2* → Co(CH3C(O)CHC(CH2)O)(acac)* + H*", "values": "as above"}, {"step": "Co(CH3C(O)CHC(CH2)O)(acac)* → Co(acac)* + CH3C(O)CHC(CH2)O*", "values": "as above"}, {"step": "Co(acac)* → Co(CH3C(O)CHC(CH2)O)* + H*", "values": "as above"}, {"step": "Co(CH3C(O)CHC(CH2)O)* → Co* + CH3C(O)CHC(CH2)O*", "values": "as above"}, {"step": "acac* → CH3C(O)CHC(CH2)O* + H*", "values": "as above"}, {"step": "CH3C(O)CHC(CH2)O* → CH2C(O)CHC(CH2)O* + H*", "times": "3", "values": "as above"}, {"step": "CH2C(O)CHC(CH2)O* → CH2C(O)CHC(CH)O* + H*", "times": "3", "values": "as above"}, {"step": "CH2C(O)CHC(CH)O* → CH2C(O)CHC(C)O* + H*", "times": "3", "values": "as above"}, {"step": "CH2C(O)CHC(C)O* → CC(O)CHCO* + CH2*", "times": "3", "values": "as above"}, {"step": "CC(O)CHCO* → OCCHCO* + C*", "times": "3", "values": "as above"}, {"step": "OCCHCO* → CHCO* + CO*", "times": "3", "values": "as above"}, {"step": "CHCO* → CO* + CH*", "times": "3", "rev-vdW-DF2": [-0.47, 0.44, 8.9, 9.7, 10.2], "r²SCAN+rVV10": [-0.01, 0.66, 6.5, 7.7, 8.5], "optB88-vdW": [-0.53, 0.42, 9.1, 9.8, 10.3], "RPBE": [0.37, 9.6, 10.3, 10.7], "bonds_at_the_saddle": "C–C 1.76 Å", "log10_prefactor": 13.5}, {"step": "CO* → CO(g)", "times": "6", "rev-vdW-DF2": [1.79, 1.79, -2.8, 0.4, 2.6], "r²SCAN+rVV10": [1.69, 1.69, -1.8, 1.2, 3.3], "optB88-vdW": [1.71, 1.71, -2.0, 1.0, 3.2], "RPBE": [1.22, 1.22, 3.2, 5.3, 6.8], "log10_prefactor": 16.1}, {"step": "CH2* → CH* + H*", "times": "3", "values": "as above"}, {"step": "CH* → C* + H*", "times": "6", "values": "as above"}, {"step": "2 H* → H2*, with no saddle by assumption", "times": "21/2", "note": "Many starts of H2* fell apart as they relaxed on the learned potential PET-MAD, so the simulation lets it split and rejoin with no saddle, beside any path that has one. DFT didn't test that.", "reaction_energy_eV": {"rev-vdW-DF2": 0.81, "r²SCAN+rVV10": 0.94, "optB88-vdW": 0.78, "RPBE": 0.78}}, {"step": "H2* → H2(g)", "times": "21/2", "rev-vdW-DF2": [0.29, 0.29, 11.6, 12.0, 12.3], "r²SCAN+rVV10": [0.34, 0.34, 11.0, 11.6, 11.9], "optB88-vdW": [0.22, 0.22, 12.4, 12.7, 12.9], "RPBE": [0.02, 0.02, 13.0, 13.1, 13.1], "log10_prefactor": 14.6}, {"step": "Co* → Co(s)", "values": "as above"}]}, "by_thermodynamics": {"about": "Each reactant's most favourable overall reaction by itself or with the film, whatever its rate, among the calculated solids and this network's gases, by rev-vdW-DF2's free energy at 300 °C.", "Co(acac)3": {"reaction": "Co(acac)3(g) → Co(s) + 27/4 C(s) + 3 CO2(g) + 21/4 CH4(g)", "electronic energy, and free energy at 200, 300 and 400 °C with each gas at 1 bar, in eV": {"rev-vdW-DF2": [-3.37, -8.51, -9.47, -10.42], "r²SCAN+rVV10": [-2.88, -8.03, -8.99, -9.93], "optB88-vdW": [-3.19, -8.34, -9.3, -10.24], "RPBE": [-4.44, -9.58, -10.55, -11.49]}, "agreement": "The functionals agree on the sign at 300 °C, where they differ by up to 1.56 eV, or 16% of its mean size."}, "Si2H6": {"reaction": "4 Co(s) + Si2H6(g) → 2 Co2Si(s) + 3 H2(g)", "electronic energy, and free energy at 200, 300 and 400 °C with each gas at 1 bar, in eV": {"rev-vdW-DF2": [-3.2, -4.14, -4.31, -4.49], "r²SCAN+rVV10": [-2.59, -3.53, -3.71, -3.88], "optB88-vdW": [-2.74, -3.68, -3.85, -4.03], "RPBE": [-2.51, -3.45, -3.62, -3.8]}, "agreement": "The functionals agree on the sign at 300 °C, where they differ by up to 0.69 eV, or 18% of its mean size."}}, "decomposition_in_the_gas": {"method": "Single points in Gaussian bases in our DFT code, on PBE0-D3(BJ) structures, for the single steps that a search with the learned potential OrbMol-v2 found likeliest. Saddles have transition-state theory's rates, and bonds that break without one a ceiling, from rejoining at every collision. The rates are for 10 Pa of the vapour in 100 Pa of N2, and are forward ones alone, so less is lost where the products rejoin. Surfaces, chains and routes of several steps aren't counted, and can be far faster. Against 5 measured rates of silanes' and aluminium alkyls' eliminations at high pressure, the rates were off by a mean factor of 18.1 in ωB97M-V, 19.8 in PBE0-D3(BJ) and 86.0 in r²SCAN-D4. As free-energy barriers, in ωB97M-V, 8 differences between them of over 0.2 eV (0.68 on average) were 29% off, and 100% had the right sign. So ωB97M-V missed our pass mark (tenfold, with differences under 50% off and 85% right in sign). No transition metal's rate was checked, nor the slowing at low pressure. These rates aren't in the simulation.", "Co(acac)3": {"fastest_at_400_°C": "Co(acac)3 → Co(acac)2 + acac", "doubts": ["Some of these results are doubtful; see the notes after them."], "log10 of a ceiling on the calculated channels' forward rate per second at 200, 300 and 400 °C": {"ωB97M-V": [3.7, 6.5, 6.8], "PBE0-D3(BJ)": [6.1, 6.8, 6.8], "r²SCAN-D4": [-4.1, 0.7, 4.1], "ωB97M(2)": [-4.9, 0.1, 3.5]}, "notes_on_the_results": {"doubts": ["The fastest channel, Co(acac)3 → Co(acac)2 + acac, needs a change of spin, so its real rate may be lower by many powers of ten."]}}, "Si2H6": {"fastest_at_400_°C": "Si2H6 → SiH4 + SiH2", "doubts": ["Some of these results are doubtful; see the notes after them."], "log10 of the calculated channels' forward rate per second at 200, 300 and 400 °C": {"ωB97M-V": [-7.6, -3.8, -1.2], "PBE0-D3(BJ)": [-9.8, -5.4, -2.5], "r²SCAN-D4": [-9.9, -5.5, -2.6], "ωB97M(2)": [-8.0, -4.1, -1.5], "CCSD(T)": [-8.0, -4.1, -1.5]}, "notes_on_the_results": {"doubts": ["This molecule is one of the check's. At 327 °C and high pressure, ωB97M-V's rate for single molecules is 25 times too fast."]}}}}, "simulated_growth": {"about": "Simulated every 25 °C. Growth is the metal's atoms a nm² in the last cycle, and counts from 0.15. It's unlimited, as in chemical vapour deposition, if it's over 30 or if a dose of the precursor by itself still deposits over a quarter as much after 200 to 1,900 s of it, on the shared steps, which lack any traps or routes that this cycle's add. That deposit may then still be changing, by tenfold or more. What one reactant deposits otherwise is named at about that share, and etching is a net loss of the metal. Such rates assume an endless supply of gas. Self-limited growth needn't be saturated, since the cycle may clear the residues that stop a reactant by itself. A window is where growth is self-limited, the metal's share of the deposit is within 9 at.% of the film's, the precursor doesn't go on depositing with its residues, and no foreign solid is named. One is named only if it's favoured at the end of every dose (in unlimited growth, of the precursor's), among the elements and the incomplete set of compounds, nearly all binary, that were calculated. The face also has to hold over one atom a nm² of each of its foreign elements, even if only in whole ligands, so a solid may be favoured within a window too. Of several, the one that gains most for each of its atoms is named, though another may be more stable. All four functionals put every checked deposition from a halide, a carbonyl or RuO4 too far uphill, by about half of its enthalpy's mean size, so a lack of growth, or etching, may be false even where they agree.", "doubt": "With no Hubbard U, rev-vdW-DF2 forms CoO from its elements with a static energy of -1.58 eV, 32% less in size than r²SCAN+rVV10's -2.33, so it may miss an oxide. As the precursor lands, a ligand already lets go of much of its hold on the metal, so its binding includes that, and its first barriers aren't those of the whole molecule. Whether a search finds such a form is partly chance, and can make similar precursors' binding differ by over 2 eV. The precursor's carbon has no sink in the model's main runs, so any that stays shuts the face, and limits the growth by assumption. A lack of deposition by the precursor alone, or a window's upper end, is therefore no sign that it's stable. In the other limit, if its carbon can also become graphite with no barrier, which may be too easy, the precursor alone first goes on depositing at 175 °C in rev-vdW-DF2. Only bare C atoms and chains become graphite, so any other fragments can jam the face, and delay that by over 100 K. Near or below the simulated amounts of C*, DFT's layers rebuild the face or react, so their saturation is unsure, and a real face may go on reacting.", "rev-vdW-DF2": {"outcomes": {"50 °C": "no growth of Co, with solid C favoured", "75 to 125 °C": "no growth of Co, with solid SiO2 favoured", "150 °C": "no growth of Co, with solid SiC favoured", "175 °C": "no growth of Co, with solid C favoured", "200 to 650 °C": "no growth of Co, with solid SiC favoured"}, "°C": [100, 150, 200, 250, 300, 350, 400], "Co in a cycle": [0, 0, 0, 0, 0, 0, 0], "Co from the precursor alone, with no sink for its carbon": [0, 0.0053, 0, 0, 0, 0, 0], "Co from the precursor alone, if its residues can form solids, and its carbon graphite, with no barrier": [0, 0.031, 1.4, 28, 280, 1900, 8900], "C left in broken ligands by its first dose": [12, 11, 11, 14, 13, 12, 12], "at_400_°C_where_the_cycles_give_no_growth": {"left_on_each_nm2": {"Si*": 14, "C*": 14, "C2*": 0.094}, "most_limiting_step": "The face is still slowly filling with C, of which the doses remove less than they bring."}}, "r²SCAN+rVV10": {"outcomes": {"50 to 75 °C": "no growth of Co, with solid SiO2 favoured", "100 to 650 °C": "no growth of Co, with solid SiC favoured"}, "°C": [100, 150, 200, 250, 300, 350, 400], "Co in a cycle": [0, 0, 0, 0, 0, 0, 0], "Co from the precursor alone, with no sink for its carbon": [0.014, 0.0075, 0, 0, 0, 0, 0], "Co from the precursor alone, if its residues can form solids, and its carbon graphite, with no barrier": [0.014, 0.025, 0.29, 2.1, 17, 21, 8.3], "C left in broken ligands by its first dose": [5.4, 10, 12, 12, 11, 10, 9.0], "at_400_°C_where_the_cycles_give_no_growth": {"left_on_each_nm2": {"Si*": 14, "C2*": 4.5, "C*": 0.46}, "most_limiting_step": "The face is still slowly filling with C, of which the doses remove less than they bring."}}, "optB88-vdW": {"outcomes": {"50 to 100 °C": "no growth of Co, with solid SiO2 favoured", "125 to 200 °C": "no growth of Co, with solid C favoured", "225 to 650 °C": "no growth of Co, with solid SiC favoured"}, "°C": [100, 150, 200, 250, 300, 350, 400], "Co in a cycle": [0, 0, 0, 0, 0, 0, 0], "Co from the precursor alone, with no sink for its carbon": [0, 0, 0, 0, 0, 0, 0], "Co from the precursor alone, if its residues can form solids, and its carbon graphite, with no barrier": [0.0068, 0.15, 5.7, 88, 420, 65, 2.2], "C left in broken ligands by its first dose": [11, 11, 12, 12, 11, 10, 12], "at_400_°C_where_the_cycles_give_no_growth": {"left_on_each_nm2": {"Si*": 14, "C*": 12, "C2*": 0.27}, "most_limiting_step": "The face is still slowly filling with C, of which the doses remove less than they bring."}}, "RPBE": {"outcomes": {"50 to 650 °C": "no growth of Co, with solid CoSi favoured"}, "°C": [100, 150, 200, 250, 300, 350, 400], "Co in a cycle": [0, 0, 0, 0, 0, 0, 0], "Co from the precursor alone, with no sink for its carbon": [0, 0, 0, 0, 0, 0, 0], "Co from the precursor alone, if its residues can form solids, and its carbon graphite, with no barrier": [0, 0, 0, 0, 0, 0, 0], "C left in broken ligands by its first dose": [0, 0, 0, 0, 0, 0, 0], "at_400_°C_where_the_cycles_give_no_growth": {"left_on_each_nm2": {"Si*": 14}}}, "rev-vdW-DF2, if every adsorbate crowds every other": {"50 to 75 °C": "no growth of Co, with solid SiO2 favoured", "100 to 200 °C": "no growth of Co, with solid C favoured", "225 to 650 °C": "no growth of Co, with solid CoSi favoured"}}, "one_simulated_cycle": {"about": "Cycle 100 of rev-vdW-DF2's simulation at 400 °C, on each nm². Only the largest amounts are given.", "doses": [{"dose": "Co(acac)3", "gases_given_off_less_taken_up": {}, "left_after_its_purge": {"Si*": 14, "C*": 14, "C2*": 0.094}}, {"dose": "Si2H6", "gases_given_off_less_taken_up": {}, "left_after_its_purge": {"Si*": 14, "C*": 14, "C2*": 0.094}}]}, "simulated_window_up_to_400_°C": {"rev-vdW-DF2": "none", "r²SCAN+rVV10": "none", "optB88-vdW": "none", "RPBE": "none", "agreement": "No functional has one.", "rev-vdW-DF2, if every adsorbate crowds every other": "none"}}